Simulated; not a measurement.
{"formula": "ZnAs2O4", "space_group": "P2_1/c", "property": "point defect", "of": {"defect": "Se on As's site", "site": ["As", "4e", 0.4926, 0.7175, 0.9068]}, "method": {"name": "HSE06 supercell at one k-point, with the atoms held where r²SCAN+rVV10 left them after a search in PBEsol, and corrected for its size", "program": "VASP 6.6.1, with our DFT code for the band gap and the permittivities, and pydefect 0.10.1 for the correction", "known_error": "Twenty donors' levels were 0.13 eV from measured ones on average, but the eight deeper than 0.1 eV were 0.3 off and the worst 1.2."}, "notes": ["Only the nearest neighbours are listed, so longer bonds may be left out.", "The remaining notes are on the crystal's structure and ground state.", "The gap in r²SCAN+rVV10 is typically 20 to 30% too narrow, by our tests."], "caution": "Some of these results are doubtful; see the notes after them.", "structure": {"cell": {"a": 4.531, "b": 4.989, "c": 17.469, "beta": 91.07}, "sites": [["Zn", "4e", 0.2452, 0.0122, 0.2487], ["As", "4e", 0.0094, 0.7267, 0.0906], ["As", "4e", 0.4926, 0.7175, 0.9068], ["O", "4e", 0.0093, 0.2346, 0.8091], ["O", "4e", 0.1097, 0.6204, 0.9117], ["O", "4e", 0.3915, 0.6295, 0.0836], ["O", "4e", 0.496, 0.2372, 0.6936]], "relaxed_in": "r²SCAN+rVV10", "starting_structure": "a measured one from the Crystallography Open Database"}, "values": {"host_band_gap_eV": 4.84, "stable_charges": [1, -1], "transition_levels": [{"charges": "+1/-1", "above_valence_band_eV": 2.91, "below_conduction_band_eV": 1.93}]}, "ground_state": {"method": "r²SCAN+rVV10", "program": "our DFT code", "energy_above_hull_meV_per_atom": 0, "magnetic_order": "none"}, "notes_on_the_results": {"notes": ["Charges from +1 to −1 were calculated, in a supercell of 112 atoms whose images lie 10.0 Å apart. There, at one mean-value k-point, away from Γ, VASP relaxed ten defect structures with PBEsol, and then, with r²SCAN+rVV10, the best at each charge that the defect held. A relaxation stops, often at its first step in the second functional, once it is predicted to gain under 4 meV more in the first or 8 meV in the second, and that gain is counted. One that runs out of steps may have up to 50 meV left. The size correction (after Kumagai and Oba) uses a static permittivity of 6.7 to 9.8 by axis. Of two sites it is on the one that is lowest at a charge of +1, by 0.01 eV in PBEsol. Its other charges were started only there, and on another site its levels may differ.", "VASP then ran HSE06 on three of the defect's structures and on the perfect cell, with the atoms held. Those are the states that were stable in r²SCAN or might become so, and the hybrid hasn't tested any other charge. The valence-band top is the perfect cell's highest level, moved by r²SCAN's step from its k-point to the true top, and the gap of 4.8 eV is HSE06's by our DFT code.", "As the Fermi level rises through the gap, the defect's charge goes from +1 to −1. (+1/−1) lies 2.91 eV above the valence-band top and 1.93 eV below the conduction-band bottom. It takes more than one electron at once (negative U), and there the charge 0 lies 0.13 eV higher.", "Counting from the valence-band top, the study from r²SCAN+rVV10's energies, in the same gap, has (+1/−1) at 2.80 eV.", "At a charge of +1, it has 3 O at 1.71 to 1.75 Å, where As had 3 O at 1.76 to 1.82 Å. At a charge of −1, it has 2 O at 1.79 to 1.81 Å, where As had 3 O at 1.76 to 1.82 Å (of which 1 O is now 2.86 Å away), and lies 0.4 Å off the site, and one O atom has moved 0.7 Å away from the defect's site.", "At a charge of +1, HSE06 leaves a force of 0.9 eV/Å, net of any in the perfect cell, on an atom, so that state might gain up to some tenths of an eV by relaxing.", "HSE06 often makes so wide a gap too narrow, by a few tenths of an eV or, in the widest, by over 2 eV, so levels may lie further from one edge or both than is given, and one just inside the true gap may be missed.", "The remaining notes are on the crystal's structure and ground state.", "An estimate puts this formula's other structure higher. It rests on a stored DFT result in our DFT code's r²SCAN+D4, shifted by a fit to the scale of our DFT code's r²SCAN+rVV10. Only the shift depends on a structure that a learned potential relaxed."]}, "run_times": {"this_property": ["Our DFT code, r²SCAN single point, 2 runs (28 atoms): 12 s (24 k-points) and 58 s (96 k-points) on 4 vCPUs (Intel Xeon).", "Our DFT code, r²SCAN single point with band energies, 4 runs (28 atoms): from 17 s (50 k-points, bands at 4 k-points) to 98 s (24 k-points, bands at 32 k-points) on 4 vCPUs, summing to 4.3 min.", "Our DFT code, HSE06 single point with band energies (28 atoms, 18 k-points, bands at 2 k-points): 3.2 min on 16 vCPUs (Intel Xeon Platinum 8124M).", "Our DFT code, r²SCAN DFPT Γ-point phonons, permittivity and Born charges with their ground state (28 atoms, 24 k-points, further k-points of its own for the field's response): 3.6 min on 4 vCPUs (AMD EPYC).", "pydefect, finite-size charge corrections, 11 runs: 2 to 4 s each on 4 vCPUs (AMD EPYC), summing to 33 s.", "Its runs, timed or not, include those on the perfect crystal, and the semilocal search for the defect's structures."]}}